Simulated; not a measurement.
{"subject": "Diffusion of one Al adatom on graphene", "series": ["Adatoms on graphene, in which the adatom changes", "Al adatoms on free-standing monolayers, in which the monolayer changes"], "substrate": "The cell has C₅₀ and one adatom, in 12.27 × 12.27 Å at 60°, and is 15.5 Å high. The sheet is free-standing, with no atom held, and its unstrained r²SCAN+rVV10 lattice constant is 2.455 Å. The clean slab was relaxed in each semilocal method, also from one random shake, which found nothing lower by over 0.02 eV.", "method": {"r²SCAN+rVV10": "Plane-wave PAW in the DFT code, with a cutoff of 450 eV (the middle of a smooth one), 4 × 4 k-points centred on Γ, Gaussian smearing of 0.05 eV extrapolated to zero, and a dipole correction. Spin is collinear, with a free moment. Each site and saddle is converged to 0.03 eV/Å on DFT's own forces, and each saddle's DFT curvature along its path is negative or nearly zero, unless a doubt says otherwise. Forces had an SCF tolerance of 1e-6 eV an atom, which is looser than the default. Each energy had the default, and the program's search for lower electronic states.", "rev-vdW-DF2": "Converged in the same way at its own lattice constant (+0.4%), with a cutoff of 420 eV. Its points began at r²SCAN+rVV10's, and it had no search of its own for other sites or paths.", "PBEsol": "Converged in the same way at its own lattice constant (+0.2%), with a cutoff of 420 eV. Its points began at r²SCAN+rVV10's, and it had no search of its own for other sites or paths.", "search": "The learned potential PET-MAD-S v1.6.0 and then PET-OMAD-S v1.0.0, corrected to this case's 9 r²SCAN+rVV10 points, proposed the structures. From 4 unlike places it found 1 site and traced 1 path between sites. Exchange with the surface's atoms isn't covered. Every energy here is DFT's, but which sites a saddle joins, and the stability of each point in other directions, rest on that corrected potential.", "left_out": "The energies have no zero-point or thermal part, and no spin–orbit coupling. The cell is neutral, and the surface has no defects but those named."}, "known_errors": ["Against 87 measured barriers on flat faces, mostly of metals, r²SCAN+rVV10's median error is 26% (0.08 eV), more often too high than too low, which misses our mark of 20%. Between cases that share an adatom or a substrate and differ by over 0.1 eV, it has the right order in 169 of 186 pairs, with a mean error of 47% of the mean difference. The measurements have errors too, and those of different laboratories sometimes differ severalfold. Only 9 of them aren't on metals (Ge(001), Si(001), TiO2(110), graphene), and there the median error is 31% (0.09 eV), or 26% in PBEsol.", "Against 26 measured adsorption energies of metal atoms, nearly all on metals, r²SCAN+rVV10's median error is 26% (0.53 eV; always guessing the measured median gives 15%), and it binds too strongly in 21. That misses our mark of 10%.", "A harder search from other starts, begun on another potential, was made for 10 random cases of this sort. It changed 1 of 8 barriers by over 0.03 eV (+0.03 eV), and 1 more had a value in only one of the searches. Rearranged structures are only met by chance, and it met one over 0.1 eV below the usual search's lowest in none of those cases. In one its lowest site was 0.4 eV (15%) higher.", "In 5 random cases on sheets, a wider cell changed barriers by a mean of 0.01 eV (2% of their mean size) and at most 0.02 eV, and adsorption energies by a mean of 0.03 eV (1% of their mean size) and at most 0.08 eV. In 1 case the larger cell gave no barrier."], "meanings": "An adsorption energy is from the clean slab and the free atom, and is negative where the atom binds. A barrier for hopping is the highest saddle on the lowest route that was found from the adatom's lowest site to a copy of it, less that site's energy. A structure counts as rearranged, and not as a site, if an atom of the slab has left its place, or if the adatom lies over 2 Å below where it would touch the slab from above (by covalent radii).", "energies_eV": {"barrier for hopping, in the easiest direction": {"r²SCAN+rVV10": 0.102, "rev-vdW-DF2": 0.093, "PBEsol": 0.138}, "adsorption energy": {"r²SCAN+rVV10": -1.012, "rev-vdW-DF2": -1.105, "PBEsol": -1.264}}, "agreement_between_methods": ["The barrier for hopping spans 0.045 eV among these 3 methods, or 41% of their mean size.", "The adsorption energy spans 0.252 eV among these 3 methods, or 22% of their mean size.", "They agree on the sign of each energy that more than one of them gives."], "rates_per_second": {"about": "At 25, 100, 250 and 400 °C, for crossing one copy of that saddle from the site that its barrier counts from, by transition-state theory with no tunnelling or recrossing. Every method takes r²SCAN+rVV10's prefactors, which treat the adatom alone, on a held slab, as a quantum harmonic oscillator. The prefactors haven't been checked against measurements, and an error of 0.1 eV in a barrier changes a rate 49-fold at 25 °C and 5.6-fold at 400 °C.", "hopping, in the easiest direction": {"prefactor": "2.2e12, 2.2e12, 2.2e12, 2.2e12 (from vibrations of 2.0, 2.0 and 7.2 THz at the site, and 1.7 and 7.5 THz across the saddle)", "note": "The barrier is under 3 kT from 100 °C in rev-vdW-DF2, and from 250 °C in r²SCAN+rVV10, and from 400 °C in PBEsol. The motion is then no longer by separate hops, and the rate is only a scale.", "r²SCAN+rVV10": "4.2e10, 9.3e10, 2.3e11, 3.8e11", "rev-vdW-DF2": "6.0e10, 1.2e11, 2.8e11, 4.5e11", "PBEsol": "1.0e10, 3.0e10, 1.0e11, 2.1e11", "fastest_over_slowest": "5.8, 4.1, 2.7, 2.2"}}, "routes_in_r²SCAN+rVV10": {"barrier for hopping, in the easiest direction": "Routes of this height span the whole plane. On the corrected potential one of them has 1 move, of 2.5 Å, and advances by (2.5, 0.0) Å."}, "sites_and_saddles_in_r²SCAN+rVV10": {"lowest site": {"place": "a hexagon's centre", "nearest_neighbours_A": "6 C at 2.53", "height_over_the_clean_slab's_outermost_atom_A": 2.08, "most_displaced_atom_of_the_slab": "C, by 0.02 Å", "adatom's_Bader_charge_e": 0.84, "adatom's_Hirshfeld_moment_muB": 0.0, "change_in_the_work_function_eV": -1.13, "atoms_around_the_adatom_A": "Al 0.00 0.00 0.00; C -1.23 -0.71 -2.09; C 0.00 -1.43 -2.09; C -1.23 0.71 -2.09; C 1.24 -0.71 -2.09; C 0.00 1.43 -2.09; C 1.24 0.71 -2.09; C -2.46 -1.42 -2.08; C -2.46 1.42 -2.08; C 0.00 -2.85 -2.08; C 0.00 2.85 -2.08; C 2.47 -1.42 -2.08; C 2.47 1.42 -2.08"}, "saddle of the hop": {"energy_over_the_lowest_site_eV": 0.102, "place": "a bond's middle", "nearest_neighbours_A": "1 C at 2.30, 1 C at 2.31", "height_over_the_clean_slab's_outermost_atom_A": 2.16, "most_displaced_atom_of_the_slab": "C, by 0.03 Å", "adatom's_Bader_charge_e": 0.83, "adatom's_Hirshfeld_moment_muB": 0.0, "change_in_the_work_function_eV": -1.1, "adatom's_rough_share_of_the_motion_along_the_path": 0.97, "atoms_around_the_adatom_A": "Al 0.00 0.00 0.00; C 0.00 -0.70 -2.19; C 0.00 0.74 -2.19; C 1.24 -1.40 -2.18; C -1.24 -1.40 -2.18; C 1.24 1.45 -2.17; C -1.24 1.45 -2.17; C 2.46 -0.69 -2.17; C -2.46 -0.69 -2.17; C 2.46 0.73 -2.17; C -2.46 0.73 -2.17; C 1.23 -2.82 -2.17; C -1.23 -2.82 -2.17; C 1.23 2.86 -2.17; C -1.23 2.86 -2.17; C 0.00 -3.52 -2.17; C 0.00 3.57 -2.17"}}, "clean_surface": {"work_function_eV": {"r²SCAN+rVV10": 4.27, "rev-vdW-DF2": 4.4, "PBEsol": 4.31}}, "free_atom": {"moment_muB": {"r²SCAN+rVV10": 1.0, "rev-vdW-DF2": 1.0, "PBEsol": 1.0}}, "run_times": ["r²SCAN+rVV10 scan of a sheet's lattice constant in the DFT code (2 atoms): 6 s on 8 vCPUs (AMD EPYC).", "r²SCAN+rVV10 relaxation of a clean slab (50 atoms): 67 s on 16 vCPUs (AMD EPYC).", "search for sites and paths on the learned potential PET-MAD-S v1.6.0 (51 atoms): 45 s on 8 vCPUs (AMD EPYC).", "r²SCAN+rVV10 single points that steer the search in the DFT code, 2 runs (51 atoms): 60 to 393 s each on 16 vCPUs (AMD EPYC, Intel Xeon).", "search for sites and paths on the learned potential PET-OMAD-S v1.0.0, corrected to the DFT points so far, 2 runs (51 atoms): 127 to 143 s each on 8 vCPUs (AMD EPYC).", "r²SCAN+rVV10 points that settle a minimum, and its search for lower states, in the DFT code (51 atoms): 110 s on 16 vCPUs (AMD EPYC).", "r²SCAN+rVV10 points that settle a saddle, and its search for lower states, in the DFT code (51 atoms): 257 s on 16 vCPUs (Intel Xeon).", "r²SCAN+rVV10 single point of a clean slab, with the search for lower states, in the DFT code (50 atoms): 53 s on 16 vCPUs (AMD EPYC).", "r²SCAN+rVV10 states of a free atom in the DFT code (1 atoms): 222 s on 8 vCPUs (AMD EPYC).", "r²SCAN+rVV10 single points for the adatom's vibrations in the DFT code, 2 runs (51 atoms): 70 to 86 s each on 16 vCPUs (AMD EPYC, Intel Xeon).", "rev-vdW-DF2 scan of a sheet's lattice constant in the DFT code (2 atoms): 8 s on 8 vCPUs (AMD EPYC).", "rev-vdW-DF2 relaxation of a clean slab, 2 runs (50 atoms): 6 to 47 s each on 16 vCPUs (AMD EPYC).", "rev-vdW-DF2 single point of a clean slab, with the search for lower states, in the DFT code (50 atoms): 43 s on 16 vCPUs (AMD EPYC).", "rev-vdW-DF2 states of a free atom in the DFT code (1 atoms): 147 s on 8 vCPUs (AMD EPYC).", "rev-vdW-DF2 points that settle a minimum, and its search for lower states, in the DFT code (51 atoms): 106 s on 16 vCPUs (Intel Xeon).", "rev-vdW-DF2 points that settle a saddle, and its search for lower states, in the DFT code (51 atoms): 148 s on 16 vCPUs (AMD EPYC 9R45).", "PBEsol scan of a sheet's lattice constant in the DFT code (2 atoms): 5 s on 8 vCPUs (AMD EPYC).", "PBEsol relaxation of a clean slab, 2 runs (50 atoms): 5 to 38 s each on 16 vCPUs (AMD EPYC).", "PBEsol single point of a clean slab, with the search for lower states, in the DFT code (50 atoms): 46 s on 16 vCPUs (AMD EPYC).", "PBEsol states of a free atom in the DFT code (1 atoms): 65 s on 8 vCPUs (AMD EPYC).", "PBEsol points that settle a minimum, and its search for lower states, in the DFT code (51 atoms): 83 s on 16 vCPUs (AMD EPYC).", "PBEsol points that settle a saddle, and its search for lower states, in the DFT code (51 atoms): 156 s on 16 vCPUs (Intel Xeon)."]}